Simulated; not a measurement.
{"formula": "CsAlTiO4", "space_group": "Imm2", "property": "band gap", "method": {"name": "HSE06, without phonons or spin–orbit coupling, but for the values that name the coupling", "program": "dft"}, "notes": ["Coordinates of k are in the reciprocal axes of the conventional cell."], "caution": "The crystal's structure or ground state is in some doubt; see the notes after the results.", "structure": {"cell": {"a": 5.753, "b": 8.971, "c": 9.985}, "sites": [["Cs", "2a", 0, 0, 0], ["Cs", "2b", 0, 0.5, 0.0989], ["Al", "4d", 0, 0.187, 0.3726], ["Ti", "4d", 0, 0.2961, 0.7126], ["O", "2a", 0, 0, 0.3426], ["O", "2b", 0, 0.5, 0.704], ["O", "4d", 0, 0.2258, 0.5451], ["O", "8e", 0.2468, 0.2728, 0.3]], "relaxed_in": "r²SCAN", "starting_structure": "a calculated one from the Materials Project"}, "values": {"band_gap_eV": 5.8, "gap_type": "indirect", "valence_top_at": "zone-boundary point k = (0, 0.5, 0.5)", "conduction_bottom_at": "zone-boundary point k = (0.5, 0.5, 0.5)", "least_direct_gap_eV": 5.84, "least_direct_gap_at": "zone-boundary point k = (0, 0.5, 0.5)", "band_gap_with_spin_orbit_eV": 5.79}, "ground_state": {"method": "r²SCAN", "program": "dft", "energy_above_hull_meV_per_atom": 13, "band_gap_eV": 4.51, "magnetic_order": "none"}, "notes_on_the_results": {"notes": ["The gap with spin–orbit coupling is HSE06's, less the 0.01 eV that the coupling takes from the gap in r²SCAN on this structure.", "The remaining notes are on the crystal's structure and ground state.", "The crystal lies 13 meV per atom above another structure of this formula, one built by analogy with a form of CsAlSiO₄, in space group Pna2_1."], "on_the_method": {"known_error": "In our tests on 35 oxides of early transition metals to which it gave over 4 eV, HSE06's gap was always wider than the measured one, mostly an edge of absorption, by 1.0 eV on average."}}, "run_times": {"this_property": ["HSE06 single point with band energies (14 atoms, 32 k-points, bands at 2 k-points): 12 s on 16 vCPUs (AMD EPYC).", "r²SCAN+SOC single point with band energies (14 atoms, 45 k-points, with a search for the band edges over many further k-points): 63 s on 16 vCPUs (Intel Xeon).", "Together these used 20 vCPU-minutes.", "Of these, the runs added for a study of the band edges with spin–orbit coupling (methods run: r²SCAN+SOC) used 17 vCPU-minutes.", "A calculation may also rest on runs that weren't added for it."]}}